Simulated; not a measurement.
{"formula": "Mg2Cd2Te3Se", "space_group": "C2", "property": "point defect", "of": {"defect": "Co on Mg's site"}, "method": {"name": "r²SCAN+rVV10 supercell at one k-point, searched from several starting structures in PBEsol, corrected for its size, and set against HSE06's band edges", "program": "VASP 6.6.1, with our DFT code for the band edges and the permittivity, and pydefect 0.10.1 for the correction", "known_error": "Twenty-nine levels of Ti to Cu, nearly all in tetrahedral semiconductors, were 0.2 eV from measured ones on average, but both in gaps of over 3.5 eV were 0.8 too high; formation energies were 0.5 eV off for Schottky and Frenkel pairs, nearly all in halides, and a like calculation of neutral oxygen vacancies was 0.8 eV off."}, "notes": ["Charges from +3 to −3 were calculated, in a supercell of 48 atoms whose images lie 11.9 Å apart. There, at one mean-value k-point, away from Γ, VASP relaxed 33 defect structures with PBEsol, and then, with r²SCAN+rVV10, the best at each charge that the defect held. A relaxation stops, often at its first step in the second functional, once it is predicted to gain under 4 meV more in the first or 8 meV in the second, and that gain is counted. One that runs out of steps may have up to 50 meV left. The size correction (after Kumagai and Oba) uses a static permittivity of 8.5 to 8.6 by axis.", "Where Co has a partly filled d or f shell, its levels are less sure, since r²SCAN misplaces such a shell.", "The remaining notes are on the crystal's structure and ground state.", "The gap in r²SCAN+rVV10 is typically 20 to 30% too narrow, by our tests.", "With spin–orbit coupling a gap in r²SCAN+rVV10 is usually too narrow, so it needn't be nearer the real one than the gap without."], "caution": "Some of these results are doubtful; see the notes after them.", "structure": {"cell": {"a": 14.217, "b": 6.359, "c": 6.354, "beta": 116.51}, "sites": [["Mg", "4c", 0.1182, 0, 0.3837], ["Cd", "4c", 0.1219, 0.5252, 0.8632], ["Te", "2a", 0, 0.2572, 0], ["Te", "4c", 0.2498, 0.2652, 0.7406], ["Se", "2b", 0, 0.77, 0.5]], "relaxed_in": "r²SCAN+rVV10", "starting_structure": "a calculated one from the Open Quantum Materials Database"}, "values": {"host_band_gap_eV": 2.32, "stable_charges": [1, 0, -1], "transition_levels": [{"charges": "+1/0", "above_valence_band_eV": 0.05, "below_conduction_band_eV": 2.27}, {"charges": "0/-1", "above_valence_band_eV": 1.97, "below_conduction_band_eV": 0.35}], "formation_energy_with_fermi_level_at_valence_band_top_eV": {"+2": 1.0, "+1": 0.51, "0": 0.56, "-1": 2.52}, "formation_energy_with_fermi_level_in_mid_gap_eV": 0.56, "growth_for_these_energies": {"favours_the_defect": "most", "chemical_potentials_from_elements_at_0_K_eV": {"Co": 0.0, "Mg": -1.77}, "in_equilibrium_with": ["the phases into which the crystal would decompose, in its place", "elemental Co", "solid MgTe from the Materials Project", "solid CoTe₂ from the Materials Project"]}, "unpaired_electrons": {"+1": 4, "0": 3, "-1": 2}, "capture_of_a_carrier": {"charge_before": -1, "captures": "hole", "zero_phonon_line_eV": 1.97, "relaxation_energy_eV": 0.19, "mean_phonon_energy_meV": 19, "huang_rhys_factor": 10.1, "classical_barrier_to_nonradiative_capture_eV": 4.19, "emission_peak_if_radiative_eV": 1.78, "emission_width_at_300_K_eV": 0.24}}, "ground_state": {"method": "r²SCAN+rVV10", "program": "our DFT code", "energy_above_hull_meV_per_atom": 42, "magnetic_order": "none"}, "notes_on_the_results": {"notes": ["Aligned by the mean electrostatic potential, HSE06's valence-band top lies 0.26 eV below r²SCAN+rVV10's, and its conduction-band bottom 0.12 eV above r²SCAN+rVV10's, whose gap is 1.95 eV with the supercell's settings. These values leave out spin–orbit coupling, which narrows the ground state's gap by 0.20 eV. Unless it is said below, a deep level stays put while those edges move, so its depth changes by that edge's shift.", "At a charge of +1, with four unpaired electrons and 75% of the atoms' spin on one Co, it has 1 Se at 2.39 Å and 3 Te at 2.58 Å, where Mg had 1 Se at 2.57 Å and 3 Te at 2.78 Å. At a charge of 0, with three unpaired electrons and 90% of the atoms' spin on one Co, it has 1 Se at 2.42 Å and 3 Te at 2.61 Å, where Mg had 1 Se at 2.57 Å and 3 Te at 2.78 Å. At a charge of −1, with two unpaired electrons and 97% of the atoms' spin on one Co, it has 1 Se at 2.40 Å and 3 Te at 2.61 Å, where Mg had 1 Se at 2.57 Å and 3 Te at 2.78 Å.", "These energies put the crystal 42 meV per atom above its competing phases of other formulas, so it is taken as level with them, which narrows the chemical potentials' range or fixes them.", "At a charge of −1 the defect can capture a hole from the valence-band top, which frees 1.97 eV. The atoms then move, by 3.2 amu^½ Å in mass-weighted distance, and give 0.19 eV to phonons, so the emission peaks at 1.78 eV. Of that relaxation, 0.09 eV is the correction for the cell's size, mostly for the ions' polarisation beyond it. The motion and its forces are only those within the cell. By the forces that set off that motion, the phonons' mean energy is 19 meV, and so the Huang–Rhys factor is 10. That makes the band 0.14 eV wide at half its height in the cold, and 0.24 eV at 300 K. The two states' parabolas cross 4.2 eV up, which is the classical barrier to capture without light. Any error in HSE06's gap passes into these energies. Stiff modes rule the phonons' mean energy, so the Huang–Rhys factor is a lower bound. This isn't the light of a transition within Co's own d or f shells, which wasn't calculated. In our tests in GaN, this method's emission peaks were 0.15 to 0.9 eV too low.", "With the Fermi level at the valence-band top, the formation energy is 1.60 eV at a charge of +3 and 10.14 eV at −3. By these runs those charges are never stable, and in a larger cell the defect may not keep them.", "At a charge of +2, where it isn't stable, the last carriers may be the band's own, which only so small a cell holds near the defect. The level (+1/0) lies inside r²SCAN's own valence band, and would leave the gap if it moved with that edge to HSE06's. The level (+1/0) lies so near the valence-band top that the charge +1 may not be stable. Only the nearest neighbours are listed, so longer bonds may be left out."]}, "run_times": {"this_property": ["Our DFT code, r²SCAN single point, 2 runs (8 atoms): 16 s (32 k-points) and 25 s (147 k-points) on 4 vCPUs (Intel Xeon).", "Our DFT code, r²SCAN single point with band energies, 2 runs (8 atoms, 32 k-points): 8 s (bands at 5 k-points) and 28 s (bands at 85 k-points) on 4 vCPUs (Intel Xeon 6975P-C).", "Our DFT code, HSE06 single point (8 atoms, 32 k-points): 58 s on 16 vCPUs (AMD EPYC).", "Our DFT code, r²SCAN single point with band energies (8 atoms, 75 k-points, bands at 4 k-points): 17 s on 4 vCPUs (AMD EPYC).", "Our DFT code, r²SCAN DFPT Γ-point phonons, permittivity and Born charges with their ground state (8 atoms, 60 k-points, 6×6×6 k-mesh for the density and further k-points of its own for the field's response): 1.8 min on 16 vCPUs (AMD EPYC).", "pydefect, finite-size charge corrections, 40 runs: 2 to 4 s each on 4 vCPUs, summing to 1.7 min.", "Its runs, timed or not, include those on the perfect crystal, and any on an element, but not those behind its hull of competing phases."]}}